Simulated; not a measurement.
{"formula": "CsKMnI4", "space_group": "P2_1/m", "property": "relaxed structure and formation energy", "method": {"name": "r²SCAN+U+rVV10 (U = 1.7 eV on Mn)", "program": "our DFT code", "known_error": "On oxides and halides with a U in our tests, it missed measured formation enthalpies by 0.03 eV per atom and volumes by 2% on average. Its competing phases and elements may have used any of our builds. Put on one zero, their energies agreed within 0.13 meV per atom in nine of ten, but about one magnetic run in fifty ended in another state."}, "notes": ["A learned potential took the relaxation's first steps, and DFT finished it. No distortion of lower symmetry was looked for, except any that an order of spins or orbitals brings, so the crystal may be unstable against one.", "The values with spin–orbit coupling rest on a further run, with no atom moved and the spins started along c. All the others leave it out. In our tests on six compounds, our DFT code and VASP differed by 0.01 eV per atom on average in the coupling's effect on the formation energy.", "The hull is built from a list of measured and predicted phases of these elements, in the same method. Most of those were relaxed by a learned potential and then loosely by DFT, which in a few left the potential's cell as it was.", "The energies of the metals with a U, and of O₂, F₂ and Cl₂, each have a shift that is fitted to measured formation enthalpies.", "A label such as I1 counts that element's sites, in the structure's order.", "The formation energy is relative to bcc Cs, bcc K, Mn's fitted energy and solid I₂.", "Our list of phases has no other structure of this formula, so none was compared.", "Its gap is called direct or indirect in the zone of the magnetic cell, which is twice as large as the crystal's primitive cell and folds its bands.", "In our tests on five chlorides and bromides, the gap in r²SCAN with a U was up to 1.5 eV too narrow.", "With spin–orbit coupling a gap in r²SCAN+U+rVV10 is usually too narrow, so it needn't be nearer the real one than the gap without.", "r²SCAN+U+rVV10 can choose the wrong magnetic order, or give one to a crystal that really has none."], "caution": "Some of these results are doubtful; see the notes after them.", "values": {"formation_energy_eV_per_atom": -1.362, "energy_above_hull_meV_per_atom": 20, "band_gap_eV": 3.81, "gap_is_direct": false, "least_direct_gap_eV": 3.85, "density_g_per_cm3": 3.94, "volume_Å3_per_atom": 44.2, "magnetic_order": "antiferromagnetic", "kind_of_order_is_decided_in_this_method": true, "net_moment_μB_per_formula_unit": 0.0, "formation_energy_with_spin_orbit_eV_per_atom": -1.347, "band_gap_with_spin_orbit_eV": 3.62, "dimensions_of_bonding": 3, "is_polar": false, "nearest_neighbours_Å": {"Mn–I": 2.69, "K–I": 3.49, "Cs–I": 3.75}, "neighbours": {"Cs": "8 I at 3.75 to 4.21 Å [1 more I at 4.80 Å]", "K": "8 I (6 at 3.49 to 3.61 and 2 at 4.31 Å) and 2 Mn at 4.06 and 4.15 Å [1 more I at 4.64 Å]", "Mn": "4 I (1 at 2.69 and 3 at 2.71 Å) [MnI₄ tetrahedron, angles 102 to 116°]", "I1": "1 Mn at 2.71 Å, 1 K at 3.61 Å and 3 Cs (1 at 3.88 and 2 at 4.21 Å)", "I2": "1 Mn at 2.69 Å, 3 K (1 at 3.49 and 2 at 4.31 Å) and 1 Cs at 3.75 Å", "I3": "1 Mn at 2.71 Å, 2 K at 3.57 and 3.60 Å and 2 Cs at 3.89 and 3.93 Å"}, "lowest_mixture_of_other_formulas": [{"formula": "CsMnI3", "space_group": "P6_3/mmc", "share_of_atoms": 0.714, "formation_energy_eV_per_atom": -1.257, "structure_is_from": "the Materials Project"}, {"formula": "KI", "space_group": "Fm-3m", "share_of_atoms": 0.286, "formation_energy_eV_per_atom": -1.693, "structure_is_from": "the Materials Project"}], "energy_above_that_mixture_meV_per_atom": 20}, "structure": {"cell": {"a": 7.731, "b": 8.147, "c": 10.423, "beta": 109.5}, "sites": [["Cs", "2e", 0.2424, 0.25, 0.4327], ["K", "2e", 0.2784, 0.25, 0.9488], ["Mn", "2e", 0.7095, 0.25, 0.809], ["I", "2e", 0.8989, 0.25, 0.6325], ["I", "2e", 0.9136, 0.25, 0.075], ["I", "4f", 0.4756, 0.5087, 0.7577]], "relaxed_in": "r²SCAN+U+rVV10 (U = 1.7 eV on Mn)", "before_relaxation": {"source": "a calculated one from the Alexandria database", "space_group": "P2_1/m", "cell": {"a": 8.12, "b": 8.375, "c": 10.519, "beta": 108.48}, "sites": [["Cs", "2e", 0.2346, 0.25, 0.4317], ["K", "2e", 0.2745, 0.25, 0.9477], ["Mn", "2e", 0.7139, 0.25, 0.8102], ["I", "2e", 0.9053, 0.25, 0.6421], ["I", "2e", 0.9087, 0.25, 0.0688], ["I", "4f", 0.4946, 0.5019, 0.7596]]}}, "notes_on_the_results": {"notes": ["Occupations of the d shells' natural orbitals, out of 1 for each spin, with U = 1.7 eV on Mn: Mn, majority 1.00 × 5 and minority 0.09, 0.08 × 2, 0.04 × 2.", "Its band edges weren't searched for again with spin–orbit coupling, so its gap with that may be too wide."]}, "run_times": {"relaxation_and_ground_state": ["The learned potential PET-OMat, first guess at the structure, which DFT may not use (14 atoms): 7 s on 4 vCPUs (Intel Xeon).", "Our DFT code, r²SCAN+U+rVV10 single point, 7 runs (14 atoms, spin-polarised): from 32 s (12 k-points, light settings) to 53 s (16 k-points) on 4 vCPUs (Intel Xeon), summing to 4.6 min.", "Our DFT code, r²SCAN+U+rVV10 single point, 7 runs (28 atoms, 9 k-points, spin-polarised, light settings): 10 to 16 s each on 16 vCPUs (Intel Xeon), summing to 90 s.", "Our DFT code, r²SCAN+U+rVV10 relaxation, 5 runs (spin-polarised): from 25 s (14 atoms, 72 k-points, 2 steps) to 56 s (28 atoms, 36 k-points, 2 steps) on 16 vCPUs (Intel Xeon), summing to 3.3 min.", "Our DFT code, r²SCAN+U+rVV10 single point with band energies, 3 runs (28 atoms, spin-polarised): from 39 s (9 k-points, bands at 15 k-points) to 2.6 min (36 k-points, bands at 45 k-points) on 16 vCPUs (Intel Xeon), summing to 5.5 min.", "Our DFT code, r²SCAN+U+rVV10+SOC single point with band energies (28 atoms, 9 k-points, bands at 15 k-points): 2.8 min on 16 vCPUs (Intel Xeon).", "Together these used 3.8 vCPU-hours."]}}